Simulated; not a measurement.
{"formula": "Fe7Co", "space_group": "Immm", "property": "magnetocrystalline anisotropy and orbital moments", "method": {"name": "r²SCAN with spin–orbit coupling, in the projected form, by second variation, summed by tetrahedra", "program": "dft", "known_error": "On 20 ferromagnetic metals in our tests, given their measured structures and orders, it had the measured easy direction for 16 and the anisotropy constant within a factor of two for 10, but another order can reverse its sign. r²SCAN has no unique form for spins that can tilt. On 60 random magnets with small cells, in the DFT code but with smearing, older PAW data and coarser k-meshes, the spin–orbit part in its multicollinear form, which we trust less, differed from the projected form's by a median of 21%, and had the other sign for 6. In the projected form, second variation came within 10% of self-consistent runs for 56 of the 58 of those that had both."}, "notes": ["These values belong to the calculated collinear order, which may well not be the real one, and another order would have others.", "The anisotropy is for 0 K, and includes the dipolar energy. We haven't tested the orbital moments against measurements.", "An element's sites are numbered as they come in the structure.", "The remaining notes are on the crystal's structure and ground state.", "r²SCAN puts the magnetic metals Cr, Fe and Co too low in energy beside many of their compounds, so one that has been made can seem unstable, most of all where that element is among its competing phases.", "r²SCAN can give a metal moments that are too large, or that the real one lacks, and can choose the wrong order."], "caution": "Some of these results are doubtful; see the notes after them.", "structure": {"cell": {"a": 2.846, "b": 4.043, "c": 16.128}, "sites": [["Fe", "2a", 0, 0, 0], ["Fe", "4i", 0, 0, 0.2501], ["Fe", "4j", 0.5, 0, 0.1258], ["Fe", "4j", 0.5, 0, 0.3768], ["Co", "2c", 0.5, 0.5, 0]], "relaxed_in": "r²SCAN", "starting_structure": "a calculated one from the Alexandria database"}, "values": {"anisotropy_constant_MJ_per_m3": 0.037, "anisotropy_energy_meV_per_magnetic_atom": 0.0027, "easy_axis": "a", "hard_axis": "c", "direction_is_clear_of_the_k_point_error": false, "spin_magnetisation_T": 2.54, "orbital_moments_μB": {"spins along a": {"Fe1": 0.049, "Fe2": 0.046, "Fe3": 0.049, "Fe4": 0.047, "Co": 0.07}, "spins along b": {"Fe1": 0.046, "Fe2": 0.047, "Fe3": 0.048, "Fe4": 0.047, "Co": 0.067}}}, "ground_state": {"method": "r²SCAN", "program": "dft", "energy_above_hull_meV_per_atom": 3, "magnetic_order": "ferromagnetic"}, "notes_on_the_results": {"notes": ["Spin–orbit coupling is added to the collinear state by second variation. In r²SCAN the spin moments within atomic spheres are Fe1 2.90, Fe2 2.78, Fe3 2.72, Fe4 2.83, Co 1.91 μB. The magnetic atoms are taken to be those of Fe1, Fe2, Fe3, Fe4 and Co.", "The easiest direction comes out as a. Spins along b cost 0.0027 meV per magnetic atom more, and along c, the hardest, 0.0255. The barrier between the first two is K = 0.0374 MJ/m³, to within about 0.0375 from the k-points and how they are summed. K is too near its error, so which direction is easier isn't settled.", "In meV per magnetic atom, the energy along b less that along a is made of +0.0035 from spin–orbit coupling in second variation with smearing, −0.0012 from removing the smearing and +0.0004 from the dipolar fields between the atoms (without a sample's shape). Half the change in each element's spin–orbit energy is Fe −0.0017, Co +0.0051. That splits what two elements cause together equally between them, and would add up to the first part if second order were exact.", "Orbital moments are means over a site's atoms, projected on orthogonalised (Löwdin) atomic orbitals, in second variation, and positive where parallel to the atom's spin.", "The anisotropy field 2|K|/M would be 0.0369 T and the hardness 0.09, but no field, magnetic hardness or energy product is given as a value, since K's sign isn't settled.", "The dipolar part is summed over the spin density of the run without spin–orbit coupling. It leaves out each atom's field on itself, taking an atom to be all the points that lie nearest to it.", "In its projected form, r²SCAN sees the spin density only along the direction that is being tested, so a tilt of the spins away from that direction has no exchange field.", "The finest k-mesh has 3,240 points. The directions' energies are summed on it by tetrahedra, which have no smearing but converge more slowly with the k-mesh. The density, the spin and orbital moments and the elements' shares have a Gaussian smearing of 0.1 eV. The PAW data and the cutoff, of 561 eV, are the defaults of the DFT code."]}, "run_times": {"this_property": ["r²SCAN single point (8 atoms, 405 k-points, spin-polarised): 23 s on 4 vCPUs (Intel Xeon).", "NumPy and SciPy, dipolar sum over the spin density: 4 s on 4 vCPUs (Intel Xeon).", "r²SCAN single point with force-theorem magnetic anisotropy, continued from the converged state (8 atoms, 405 k-points, 3,240-point k-mesh for the non-self-consistent bands, spin-polarised): 4.0 min on 4 vCPUs (Intel Xeon).", "Together these used 18 vCPU-minutes."]}}